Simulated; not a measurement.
{"formula": "Mn2Pd9In", "space_group": "P4/mmm", "property": "magnetic ground state among collinear orders", "method": {"name": "r²SCAN", "program": "dft", "known_error": "On metals of V to Ni other than oxides and halides in our tests, it told rightly whether a magnet has a net moment or is an antiferromagnet in 82 of 96, made strong magnets' net moments 14% too large on average, and gave moments to 13 of 22 that have no magnetic order. Its competing phases and elements may have used any of our builds. Put on one zero, their energies agreed within 0.13 meV per atom in nine of ten, but about one magnetic run in fifty ended in another state."}, "notes": ["The moments are spins alone, and a site's is that within a sphere whose radius is about 0.4 of its atom's shortest bond.", "A label such as Pd1 counts that element's sites, in the structure's order.", "Moments that are too large can reverse the polarisation's sign, as they do in iron.", "In our tests r²SCAN made most magnetic metals' net moments too large, a few by over half. A weak moment can be several times too large, and even a large one may not be real."], "caution": "Some of these results are doubtful; see the notes after them.", "structure": {"cell": {"a": 3.934, "c": 11.795}, "sites": [["Mn", "2g", 0, 0, 0.3357], ["Pd", "1c", 0.5, 0.5, 0], ["Pd", "2e", 0, 0.5, 0.5], ["Pd", "2h", 0.5, 0.5, 0.3371], ["Pd", "4i", 0, 0.5, 0.1733], ["In", "1a", 0, 0, 0]], "relaxed_in": "r²SCAN", "starting_structure": "a calculated one from the Alexandria database"}, "values": {"magnetic_order": "ferromagnetic", "kind_of_order_is_decided_in_this_method": false, "net_moment_μB_per_formula_unit": 9.91, "magnetisation_T": 0.63, "site_moments_μB": {"Mn": 4.17, "Pd1": 0.04, "Pd2": 0.27, "Pd3": 0.25, "Pd4": 0.13}, "spin_polarisation_at_fermi_level_percent": -37, "list_of_orders": [{"order": "spins opposed in none of the Mn–Mn pairs at 3.87 Å, none at 3.93 Å and all at 7.92 Å", "energy_meV_per_magnetic_atom": -2.5}, {"order": "parallel spins", "energy_meV_per_magnetic_atom": 0}, {"order": "spins opposed in none of the Mn–Mn pairs at 3.87 Å, 1/4 at 3.93 Å and none at 7.92 Å", "energy_meV_per_magnetic_atom": 16.3}, {"order": "spins opposed in all of the Mn–Mn pairs at 3.87 Å, none at 3.93 Å and none at 7.92 Å", "energy_meV_per_magnetic_atom": 27}]}, "ground_state": {"method": "r²SCAN", "program": "dft", "energy_above_hull_meV_per_atom": 13}, "notes_on_the_results": {"notes": ["By their coarse meshes of k-points, the list's energies can be several meV off.", "The polarisation is averaged over about 0.1 eV, and is negative since it favours the minority spin.", "The magnetic order is undecided, since the lowest states are too close to rank with confidence. One of them has opposed spins and no net moment, and the values are for another.", "This is the lowest state found from 13 collinear starts. The list's distances and energies, per Mn, are from rougher runs with fewer k-points, on the structure relaxed from parallel spins. With the full k-points, and relaxed only where that promised a gain, the best other state lies within 0.1 meV per Mn of it. The list leaves out further states, from +44 up."]}}